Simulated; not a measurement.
{"material": "amorphous Ge₂₅Sb₂₅Te₂₆Se₂₄", "family": "infrared chalcogenide glasses", "design": {"base": "Se", "second": "Ge", "second_percent": 25, "third": "Te", "third_percent": 26, "fourth": "Sb", "fourth_percent": 25}, "nominal_atomic_percent": {"Ge": 25.0, "Sb": 25.0, "Se": 24.0, "Te": 26.0}, "method": "One cell of this glass, which learned potentials quenched from the melt and DFT then relaxed. One cell's values scatter about the glass's. The melts were cooled under a load, which was chosen to bring six trial glasses near their measured densities. So fast a quench leaves more disorder than a real glass has, and the composition may really crystallise or unmix. VASP then calculated the cells in r²SCAN+rVV10 at one k-point, without spin. A cell counts as relaxed if no force is over 0.15 eV/Å. A learned potential proposes how the ions follow a strain or a field, and directions in which it slides are pinned. That can leave one cell's modulus a fifth too high. The moduli are Voigt's averages, an upper bound. Neighbours are counted within 0.4 Å of the sum of their covalent radii but not across four-membered rings, and their means are over the atoms. The mean bond length averages each kind of bond's median. The formation energy is from the elements' crystals and molecules, whose runs had their own cutoff and k-meshes, with no correction. The electrons' responses are plain r²SCAN's. The spectrum is of independent electrons on a finer mesh, with the empty bands raised by HSE06's shift. Tauc's line is fitted where α is 100,000 to 400,000 per cm. The index is at 1550 nm, from that spectrum alone. The index leaves out the defects' absorption, below the Tauc gap or under 0.25 eV in r²SCAN. A nearly gapless cell's index can be a fifth from the others'.", "check_against_measurements": {"summary": "Against measurements on chalcogenide films and glasses, this method's mean error, and its root-mean-square error in a change, were: density 3% low and 4% (32 cases, and 1 with no value); Young's modulus 14% low and 20% (32 cases); index 7% high and 11% (18 cases); dielectric constant κ 4% high and 24% (8 cases, and 2 with no value); Tauc gap 22% low and 29% (27 cases). Over amorphous materials of all sorts, they were 1% high and 2% for 50 bond lengths, and 1% high and 13% for 53 coordination numbers. Between like materials the Tauc gap did no better than predicting no change. There were too few cases to judge dielectric constant κ. No formation energy or thermal conductivity was compared.", "properties": {"density": {"bar": "met", "least_change_taken_as_resolved": "10%"}, "Young's modulus": {"bar": "missed, with an error in a change of 20%, against a bar of 13% and 44% for predicting no change", "least_change_taken_as_resolved": "22%"}, "refractive index": {"bar": "missed, with an error in a change of 11%, against a bar of 3.5% and 22% for predicting no change", "least_change_taken_as_resolved": "13%"}, "mean bond length": {"bar": "missed, with an error in a change of 2.7% among films, against a bar of 2% and 22% for predicting no change", "least_change_taken_as_resolved": "4%"}, "mean coordination number": {"bar": "missed, with an error in a change of 13% (15% among films), against a bar of 10% and 69% for predicting no change", "least_change_taken_as_resolved": "17%"}}, "failed": {"Tauc gap, between like materials": "an error in a change of 29%, against a bar of 9% and 24% for predicting no change"}}, "atoms_in_the_cell": {"Ge": 26, "Sb": 26, "Se": 25, "Te": 27}, "density_g_per_cm3": 5.375, "youngs_modulus_gpa": 24.453, "mean_coordination": 2.769, "mean_bond_length_angstrom": 2.685, "formation_energy_ev_per_atom": -0.021, "bulk_modulus_gpa": 18.922, "shear_modulus_gpa": 9.518, "failures": [], "structure_from_the_learned_potential": {"cubic_cell_side_angstrom": 14.63, "positions_angstrom": {"Ge": [[1.939, 1.662, 7.767], [0.512, 5.184, 1.257], [11.184, 8.39, 10.366], [12.685, 2.044, 0.711], [4.382, 7.508, 11.782], [2.445, 9.395, 5.356], [9.464, 13.558, 13.445], [3.539, 14.184, 10.524], [1.453, 0.628, 2.063], [8.112, 9.437, 1.488], [9.066, 8.915, 11.715], [13.865, 6.937, 8.741], [5.315, 11.449, 13.572], [12.845, 9.593, 6.848], [2.92, 4.702, 1.485], [2.056, 12.714, 6.723], [8.87, 3.139, 6.516], [9.139, 6.111, 13.442], [2.892, 2.927, 4.844], [3.094, 6.886, 5.175], [9.746, 1.077, 8.111], [0.542, 11.902, 2.133], [4.326, 12.506, 5.501], [13.392, 5.377, 3.083], [7.572, 13.888, 5.435], [0.535, 10.262, 3.972]], "Sb": [[7.643, 10.64, 10.277], [10.12, 3.7, 2.793], [0.561, 4.399, 8.156], [12.68, 2.904, 6.468], [6.308, 3.865, 12.34], [14.277, 11.242, 14.323], [10.969, 7.774, 3.547], [4.637, 1.694, 13.284], [0.186, 1.21, 11.08], [10.974, 11.874, 4.228], [7.003, 9.604, 6.153], [2.224, 12.438, 13.659], [4.948, 5.855, 6.872], [7.184, 1.695, 9.06], [7.79, 8.251, 8.58], [6.4, 12.929, 1.511], [12.939, 14.055, 0.209], [11.892, 13.07, 10.3], [3.243, 5.157, 9.135], [11.766, 2.467, 9.204], [11.49, 4.936, 12.793], [13.345, 8.327, 0.101], [10.019, 4.506, 10.241], [3.509, 9.045, 1.396], [9.045, 1.02, 3.327], [0.606, 6.473, 13.52]], "Se": [[3.233, 1.888, 10.966], [11.639, 6.19, 1.432], [13.734, 11.398, 5.543], [1.469, 1.135, 5.378], [1.396, 0.242, 14.195], [7.984, 6.723, 11.404], [9.604, 13.434, 9.144], [2.544, 7.441, 10.098], [7.426, 4.153, 8.232], [5.84, 8.995, 0.23], [10.546, 13.534, 1.08], [9.553, 8.42, 14.107], [4.452, 3.081, 6.559], [12.603, 7.396, 11.973], [14.389, 3.782, 10.594], [3.695, 14.247, 8.136], [12.717, 2.833, 2.984], [7.845, 11.718, 14.182], [13.809, 13.748, 2.807], [5.259, 8.527, 7.898], [5.387, 14.33, 4.338], [1.734, 12.729, 11.072], [2.369, 10.345, 7.521], [13.984, 7.61, 6.341], [11.251, 6.693, 8.641]], "Te": [[4.986, 10.207, 11.114], [10.757, 4.889, 5.646], [11.31, 10.189, 1.994], [8.084, 11.804, 3.716], [7.281, 2.98, 4.406], [6.316, 12.104, 7.342], [4.364, 6.601, 2.797], [7.249, 0.838, 0.833], [10.343, 9.816, 6.104], [10.313, 2.73, 14.548], [8.567, 2.155, 11.501], [14.324, 0.224, 8.452], [1.266, 5.015, 4.992], [11.018, 0.578, 5.784], [3.996, 2.544, 2.475], [8.221, 7.277, 3.258], [0.077, 3.184, 14.212], [7.356, 4.787, 0.191], [13.025, 10.091, 9.409], [2.45, 8.668, 13.361], [2.904, 12.99, 2.397], [12.044, 0.771, 12.053], [5.757, 13.883, 11.83], [11.043, 11.454, 12.453], [0.254, 8.073, 2.604], [3.499, 4.649, 13.576], [4.687, 10.202, 4.153]]}}, "structure_relaxed_by_dft": {"cubic_cell_side_angstrom": 14.791, "positions_angstrom": {"Ge": [[1.857, 1.709, 7.922], [0.454, 5.271, 1.141], [11.376, 8.444, 10.5], [12.854, 1.99, 0.754], [4.547, 7.561, 11.647], [2.445, 9.442, 5.436], [9.501, 13.786, 13.694], [3.689, 14.334, 10.723], [1.293, 0.706, 2.044], [8.227, 9.423, 1.461], [9.208, 8.954, 11.855], [14.05, 7.011, 8.825], [5.491, 11.715, 13.547], [13.044, 9.71, 6.935], [2.857, 4.691, 1.491], [2.102, 12.834, 6.971], [8.806, 3.193, 6.634], [9.294, 6.187, 13.573], [2.801, 2.994, 4.916], [3.096, 6.931, 5.205], [9.75, 1.242, 8.109], [0.614, 12.053, 2.218], [4.364, 12.615, 5.694], [13.501, 5.505, 3.001], [7.64, 13.965, 5.583], [0.571, 10.342, 4.031]], "Sb": [[7.891, 10.72, 10.348], [10.161, 3.754, 2.518], [0.554, 4.468, 8.233], [12.591, 3.122, 6.5], [6.504, 3.89, 12.529], [14.7, 11.357, 14.502], [11.096, 7.838, 3.598], [4.665, 1.862, 13.497], [0.143, 1.258, 11.092], [11.04, 11.984, 4.279], [6.962, 9.598, 6.242], [2.442, 12.706, 13.924], [4.904, 5.875, 6.956], [7.155, 1.697, 9.234], [7.873, 8.309, 8.664], [6.502, 13.04, 1.552], [13.05, 14.098, 0.221], [11.884, 13.237, 10.292], [3.184, 5.312, 9.245], [11.783, 2.582, 9.233], [11.609, 4.977, 12.776], [13.725, 8.577, 0.19], [10.057, 4.67, 10.234], [3.938, 8.999, 1.309], [9.199, 1.083, 3.377], [0.726, 6.704, 13.599]], "Se": [[3.449, 1.904, 11.138], [11.752, 6.383, 1.413], [13.922, 11.513, 5.602], [1.388, 1.213, 5.54], [1.356, 0.246, 14.345], [7.959, 6.853, 11.66], [9.586, 13.752, 9.19], [2.554, 7.655, 10.132], [7.312, 4.127, 8.369], [6.158, 8.731, 0.109], [10.65, 13.647, 1.113], [9.819, 8.488, 14.218], [4.423, 3.191, 6.591], [12.694, 7.414, 12.182], [14.529, 3.863, 10.675], [3.765, 14.334, 8.339], [12.724, 2.981, 2.948], [7.963, 11.844, 14.418], [13.894, 13.832, 2.798], [5.312, 8.61, 8.077], [5.418, 14.461, 4.592], [1.892, 12.899, 11.331], [2.382, 10.4, 7.615], [14.12, 7.673, 6.42], [11.401, 6.77, 8.754]], "Te": [[5.216, 10.284, 11.161], [10.596, 4.932, 5.545], [11.434, 10.264, 2.1], [8.141, 11.887, 3.767], [7.195, 2.637, 4.658], [6.427, 12.147, 7.425], [4.401, 6.52, 2.825], [7.347, 0.796, 0.958], [10.516, 9.957, 6.253], [10.487, 2.626, 14.624], [8.692, 2.235, 11.585], [14.419, 0.223, 8.499], [1.222, 5.112, 4.998], [11.201, 0.695, 5.831], [3.848, 2.497, 2.528], [8.331, 7.379, 3.306], [14.771, 3.249, 14.339], [7.546, 4.837, 0.236], [13.244, 10.159, 9.525], [2.782, 8.679, 13.465], [2.865, 13.324, 2.552], [12.283, 0.701, 12.106], [5.951, 13.996, 11.992], [11.041, 11.707, 12.516], [0.326, 8.154, 2.657], [3.559, 4.636, 13.77], [4.586, 10.396, 4.18]]}}, "run_times": ["melt and quench on a learned NEP in LAMMPS, and an anneal on PET-MAD-S 1.6, 6 runs (96 to 104 atoms): 1,272 to 1,415 s each on 4 vCPUs (AMD EPYC).", "r²SCAN+rVV10 relaxation in VASP, 6 runs (96 to 104 atoms): 899 to 2,007 s each on 16 vCPUs (AMD EPYC).", "r²SCAN response to a field in VASP, with no result, 2 runs: 7,175 to 13,048 s each on 16 vCPUs (AMD EPYC).", "r²SCAN+rVV10 elastic constants in VASP, 6 runs (96 to 104 atoms): 987 to 1,836 s each on 16 vCPUs (AMD EPYC).", "HSE06 levels in VASP, 4 runs (96 to 104 atoms): 160 to 229 s each on 16 vCPUs (AMD EPYC, Intel Xeon).", "r²SCAN optical spectrum in VASP, 4 runs (96 to 104 atoms): 539 to 778 s each on 16 vCPUs (AMD EPYC).", "r²SCAN response to a field in VASP, 2 runs (104 atoms): 2,821 to 10,942 s each on 16 vCPUs (AMD EPYC).", "r²SCAN+rVV10 force constants in VASP (104 atoms): 785 s on 16 vCPUs (AMD EPYC)."]}